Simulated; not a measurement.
{"formula": "MgMn2(PO4)2", "space_group": "P-1", "property": "electric field gradients and quadrupole couplings", "method": {"name": "r²SCAN+U (U = 1.7 eV on Mn)", "program": "dft", "known_error": "In our tests on 74 crystals, none a known magnet or with a U, 83 quadrupole couplings lay typically 10% from the measured ones, but small ones can be far off, and in four salts with nearly degenerate d orbitals Fe's Mössbauer splittings were mostly 1.6 to 3 times too large."}, "notes": ["The gradients are for atoms at rest. Vzz is the tensor's principal value of largest size. A coupling is the size of eQVzz/h, for the isotope's tabulated quadrupole moment Q (Stone, IAEA, INDC(NDS)-0833, 2021). A site's number counts its element's sites in the structure's order.", "The gradients are those of the magnetic state, whose order, uneven filling of the orbitals or slight distortion can give a site a gradient or an asymmetry that the structure's symmetry forbids. Where it makes a site's atoms differ, the largest is given. An NQR line leaves out the hyperfine field of that order, which would split it.", "The remaining notes are on the crystal's structure and ground state.", "In our tests on oxides of divalent Mn or Ni, the gap in r²SCAN with a U was mostly too narrow, by up to 1.8 eV.", "r²SCAN+U can choose the wrong magnetic order, or give one to a crystal that really has none."], "caution": "Some of these results are doubtful; see the notes after them.", "structure": {"cell": {"a": 4.767, "b": 5.532, "c": 6.329, "alpha": 89.61, "beta": 83.91, "gamma": 71.16}, "sites": [["Mg", "1a", 0, 0, 0], ["Mn", "2i", 0.2734, 0.408, 0.2976], ["P", "2i", 0.3763, 0.2118, 0.7881], ["O", "2i", 0.1938, 0.2685, 0.0097], ["O", "2i", 0.2223, 0.4193, 0.6342], ["O", "2i", 0.3093, 0.7719, 0.1966], ["O", "2i", 0.3638, 0.9474, 0.7254]], "relaxed_in": "r²SCAN+U (U = 1.7 eV on Mn)", "starting_structure": "a calculated one from the Materials Project"}, "values": {"sites": {"Mg": {"Vzz_1e21_V_per_m2": -2.67, "asymmetry": 0.94, "isotope": "25Mg", "quadrupole_coupling_size_MHz": 12.8, "highest_NQR_line_MHz": 3.43}, "Mn": {"Vzz_1e21_V_per_m2": 5.88, "asymmetry": 0.38, "Vzz_axis": "at 72° to its shortest bond (to O)", "isotope": "55Mn", "quadrupole_coupling_size_MHz": 46.9, "highest_NQR_line_MHz": 13.7}, "P": {"Vzz_1e21_V_per_m2": -1.09, "asymmetry": 0.82}, "O1": {"Vzz_1e21_V_per_m2": 9.19, "asymmetry": 0.52, "isotope": "17O", "quadrupole_coupling_size_MHz": 5.69, "highest_NQR_line_MHz": 1.63}, "O2": {"Vzz_1e21_V_per_m2": 8.44, "asymmetry": 0.3, "isotope": "17O", "quadrupole_coupling_size_MHz": 5.23, "highest_NQR_line_MHz": 1.54}, "O3": {"Vzz_1e21_V_per_m2": 8.34, "asymmetry": 0.45, "isotope": "17O", "quadrupole_coupling_size_MHz": 5.16, "highest_NQR_line_MHz": 1.49}, "O4": {"Vzz_1e21_V_per_m2": 8.93, "asymmetry": 0.49, "isotope": "17O", "quadrupole_coupling_size_MHz": 5.53, "highest_NQR_line_MHz": 1.59}}}, "ground_state": {"method": "r²SCAN+U", "program": "dft", "energy_above_hull_meV_per_atom": 33, "magnetic_order": "antiferromagnetic"}, "notes_on_the_results": {"notes": ["By Löwdin's projections, Mn's d orbitals hold 5.20 electrons, and dxy + dx²−y² − (dxz + dyz)/2 − dz² is +0.04, with z along the axis of Vzz. These counts move charge from anions to cations, so they compare only between sites with like neighbours, and to about 0.03 electron. A positive imbalance makes Vzz more positive, but uneven p orbitals, which aren't counted, often outweigh it.", "Where the asymmetry is near 1, Vzz's sign and axis say little.", "The remaining notes are on the crystal's structure and ground state.", "Learned potentials relaxed some other structures of this formula and put them higher, and DFT didn't calculate them, so one may still be lower."]}, "run_times": {"this_property": ["r²SCAN+U single point with electric field gradients (26 atoms, 120 k-points, spin-polarised): 35 s on 16 vCPUs (AMD EPYC).", "r²SCAN+U single point (26 atoms, 120 k-points, spin-polarised): 39 s on 16 vCPUs (AMD EPYC).", "Together these used 20 vCPU-minutes."]}}